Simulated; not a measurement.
{"conductor": "Ir (fcc)", "grain_boundary": "asymmetric 52.2° boundary (3 -4 0)/(2 -11 10) (Σ75)", "guest": "F", "series": ["3.61 guests per nm² at the asymmetric 52.2° boundary (3 -4 0)/(2 -11 10) (Σ75) of Ir (fcc)"], "method_of_the_energies": "Plane-wave PAW DFT in our DFT code, at 0 K, without vibrations or spin–orbit coupling. The periodic cell has 245 atoms, and two boundaries about 16 Å apart, which an inversion makes alike. r²SCAN relaxed its atoms (to 0.015 eV/Å, on a coarser mesh, and without the program's test for saddles) and its third vector. The energies are single points on a mesh of 18 k-points in the whole zone, in a single layer along the normal, with a Gaussian smearing of 0.15 eV extrapolated to none, and with the search for lower electronic states on. Those in PBEsol and RPBE are on r²SCAN's structures, scaled evenly to each method's own bulk volume. The plane waves fade out smoothly around 570 eV in r²SCAN, 510 eV in PBEsol and 510 eV in RPBE. The segregation energy is the mean cost of moving a guest to the boundary from the perfect crystal, so a negative one favours the boundary. In the perfect crystal the guest has the lowest of 3 forms that r²SCAN relaxed, in holes that a learned potential proposed or in an atom's place. That cell is fixed, and has 144 sites and 70 k-points. Any of the host's atoms that are gained or lost count at the bulk's energy. The clean boundary has the same cutoffs and k-points.", "method_of_the_resistance": "Landauer transmission at zero bias between two semi-infinite perfect crystals, from plane-wave PAW DFT in our DFT code, in r²SCAN, PBEsol, LAK (the meta-GGA of Lebeda, Aschebrock and Kümmel) and PBEsol+SOC (with spin–orbit coupling), all on one structure. The junction's potential comes from a slab of 357 atoms, with about 15 Å or more of each crystal, k-points that span 38 Å or more, a Gaussian smearing of 0.1 eV and no search for lower electronic states. Each crystal's potential comes from a bulk run of its own. The plane waves fade out smoothly around 570 eV in r²SCAN, 510 eV in PBEsol, 570 eV in LAK and 510 eV in PBEsol+SOC. The conductance per area, G, is averaged over the electrons' energies at 300 K, with the atoms at rest, and is summed over 42 inequivalent k-points in r²SCAN, on a fixed mesh of 10×8. With G₁ and G₂ the perfect crystals' ballistic conductances, the specific resistance is 1/G − (1/G₁ + 1/G₂)/2, a formula that takes the arriving electrons' directions to be randomised. 1 fΩ m² is 10⁻¹⁵ Ω m². The junction is one boundary of the periodic cell, cut midway to the next on each side, and not relaxed again. The program's second, refined self-consistent run was left out.", "structure_found_by": "The clean boundary is the lowest that r²SCAN relaxed after a search on learned potentials. Each of its repeats was given 4 guests. 2 independent searches, and one more from their best, made 3,870 trials on the learned NEP89 and PET-MAD-XS, many with annealing, that varied the guests' places and the host's atoms. The learned PET-MAD ranked the best, and another learned potential annealed the lowest again. r²SCAN relaxed 8 candidates, and this is the lowest that ended soundly, as the relaxation's mesh ranked them. No larger repeat was tried, and the search kept the boundary to a layer about 10 Å thick. The host could rebuild, so the added resistance includes any change of the host's own form, and the segregation energy any gain that the clean boundary's search had missed.", "tests": "For three lone O and C atoms at such boundaries in Ru and Cu, finer meshes at the boundary changed the segregation energy by at most 0.025 eV (2.5%). A finer sum over k-points, with 15 Å of each crystal in place of 11, changed the added resistance by at most 3% of itself. Thicker grains weren't tested with a guest. Without one, grains about 1.7 times as thick changed the resistance by 7% in MoSi2, by 4% in Cu and by under 2% in seven other conductors. On 15 ordered grain boundaries in 11 conductors, 25 Å of each crystal in the slab changed the resistance by at most 0.5%. As a second code, SIESTA with TBtrans repeated 21 of our smaller general boundaries and faults in PBEsol, on the same structures and by the same formula. Of those, 9 had guests, and all were drawn at random. Our DFT code's whole resistance differed from SIESTA's by a median 0.9%, and by at most 19%.", "lab_check": "We found no usable measurement of what a known amount of an impurity adds to a boundary's resistance. On elemental metals' clean boundaries this method missed its lab check, as in earlier studies, since real polycrystals resisted up to several times as much. These energies haven't been compared with measurements.", "geometry": {"chosen": "At random, from the boundaries with unlike planes on the two sides that fit a small periodic cell, are turned by over 15° and lie over 10° from a symmetric one, leaving out those near Σ3 to Σ11. It stands for a general boundary, but isn't a draw from a real film's.", "lower grain": {"plane": "(3 -4 0)", "along_x": "[4 3 1]"}, "upper grain": {"plane": "(2 -11 10)", "along_x": "[5 0 -1]"}, "disorientation_deg": 52.2, "that_smallest_equivalent_rotation's_axis_from_the_boundary's_normal_deg": 90, "sigma": 75, "largest_strain_of_either_grain_in_the_plane_percent": 0.0, "r²SCAN_lattice_constants_A": [3.845, 3.845, 3.845]}, "doubts": ["Some of these results are doubtful; see the notes after them."], "guests_per_nm2": 3.61, "segregation_energy_eV": {"r²SCAN": -2.79, "PBEsol": -2.76, "RPBE": -2.63}, "resistance": {"r²SCAN": {"specific_resistance_fOhm_m2": 0.723, "conductance_per_fOhm_m2": 0.8214, "perfect_crystal's_ballistic_conductance_per_fOhm_m2": {"lower grain": 2.04, "upper grain": 2.01}, "percent_of_channels_reflected": {"lower grain": 59.7, "upper grain": 59.1}, "percent_that_must_reflect_for_want_of_a_channel_at_the_same_wavevector_of_this_cell": {"lower grain": 4.0, "upper grain": 3.0}, "change_in_the_resistance_on_every_other_k_point_percent": -0.5}, "PBEsol": {"specific_resistance_fOhm_m2": 0.693, "conductance_per_fOhm_m2": 0.8459, "perfect_crystal's_ballistic_conductance_per_fOhm_m2": {"lower grain": 2.06, "upper grain": 2.03}, "percent_of_channels_reflected": {"lower grain": 58.9, "upper grain": 58.3}, "percent_that_must_reflect_for_want_of_a_channel_at_the_same_wavevector_of_this_cell": {"lower grain": 4.0, "upper grain": 3.0}, "change_in_the_resistance_on_every_other_k_point_percent": -0.3}, "LAK": {"specific_resistance_fOhm_m2": 0.767, "conductance_per_fOhm_m2": 0.7875, "perfect_crystal's_ballistic_conductance_per_fOhm_m2": {"lower grain": 2.01, "upper grain": 1.97}, "percent_of_channels_reflected": {"lower grain": 60.7, "upper grain": 60.1}, "percent_that_must_reflect_for_want_of_a_channel_at_the_same_wavevector_of_this_cell": {"lower grain": 4.0, "upper grain": 3.0}, "change_in_the_resistance_on_every_other_k_point_percent": -0.6}, "PBEsol+SOC": {"specific_resistance_fOhm_m2": 0.736, "conductance_per_fOhm_m2": 0.7982, "perfect_crystal's_ballistic_conductance_per_fOhm_m2": {"lower grain": 1.95, "upper grain": 1.92}, "percent_of_channels_reflected": {"lower grain": 59.0, "upper grain": 58.5}, "percent_that_must_reflect_for_want_of_a_channel_at_the_same_wavevector_of_this_cell": {"lower grain": 4.0, "upper grain": 3.0}, "change_in_the_resistance_on_every_other_k_point_percent": -0.1}}, "its_range_across_methods_as_percent_of_their_mean": 10.2, "resistivity_that_one_such_boundary_across_a_line_every_10_nm_would_add_uOhm_cm": {"r²SCAN": 7.23, "PBEsol": 6.93, "LAK": 7.67, "PBEsol+SOC": 7.36}, "the_clean_boundary": {"r²SCAN_energy_J_m2": 1.83, "specific_resistance_fOhm_m2": {"r²SCAN": 0.587, "PBEsol": 0.573, "LAK": 0.616, "PBEsol+SOC": 0.612}}, "added_resistance": {"fOhm_m2": {"r²SCAN": 0.137, "PBEsol": 0.12, "LAK": 0.151, "PBEsol+SOC": 0.124}, "as_percent_of_the_clean": {"r²SCAN": 23.3, "PBEsol": 21.0, "LAK": 24.6, "PBEsol+SOC": 20.3}, "agreement": "Every method has the resistance rise.", "fOhm_m2_on_every_other_k_point": {"r²SCAN": 0.133, "PBEsol": 0.117, "LAK": 0.146, "PBEsol+SOC": 0.124}}, "the_boundary": {"about": "In r²SCAN, against the perfect crystal with as many atoms. An atom is disturbed if its dozen or so nearest neighbours lie, as a root mean square, over 0.27 Å from their places on either side. Those counts, the distances and the holes are of the host's atoms alone. A guest's neighbours reach to 1.25 times its shortest bond to another element, allowing for the atoms' sizes.", "guests": [{"height_over_the_boundary's_plane_A": -0.8, "neighbours_A": [["Ir", 2.05], ["Ir", 2.31]], "Voronoi_volume_A3": 15.4, "Bader_charge_e": -0.65}, {"height_over_the_boundary's_plane_A": -0.2, "neighbours_A": [["Ir", 2.08], ["Ir", 2.09]], "Voronoi_volume_A3": 14.6, "Bader_charge_e": -0.63}, {"height_over_the_boundary's_plane_A": 0.1, "neighbours_A": [["Ir", 2.01], ["F", 2.25], ["Ir", 2.45]], "Voronoi_volume_A3": 14.9, "Bader_charge_e": -0.63}, {"height_over_the_boundary's_plane_A": 0.4, "neighbours_A": [["Ir", 2.02], ["Ir", 2.19]], "Voronoi_volume_A3": 14.6, "Bader_charge_e": -0.64}], "the_guest_in_the_bulk": {"sort": "in an atom's place", "neighbours_A": [["Ir", 2.34], ["Ir", 2.35], ["Ir", 2.36], ["Ir", 2.79], ["Ir", 2.79], ["Ir", 2.79], ["Ir", 2.8], ["Ir", 2.8], ["Ir", 2.8]], "Voronoi_volume_A3": 14.3, "Bader_charge_e": -0.66}, "host's_atoms_gained_by_each_repeat": -1, "with_the_guests": {"repeat's_area_A2": 110.9, "excess_volume_A3_per_A2": 0.79, "disturbed_atoms_per_nm2": 35.2, "thickness_of_their_layer_A": 6.8, "change_in_pairs_within_3.28_A_per_nm2": {"Ir–Ir": -33.4}, "shortest_distances_A": {"Ir–Ir": {"here": 2.39, "in_the_bulk": 2.72}}, "roomiest_hole's_distance_to_its_atoms_A": {"here": 2.74, "in_the_bulk": 1.92}}, "clean": {"repeat's_area_A2": 110.9, "excess_volume_A3_per_A2": 0.33, "disturbed_atoms_per_nm2": 36.1, "thickness_of_their_layer_A": 7.7, "change_in_pairs_within_3.28_A_per_nm2": {"Ir–Ir": -25.3}, "shortest_distances_A": {"Ir–Ir": {"here": 2.49, "in_the_bulk": 2.72}}, "roomiest_hole's_distance_to_its_atoms_A": {"here": 2.28, "in_the_bulk": 1.92}}}, "structure": {"repeat_in_the_plane_A": [[9.8028, 0.0, 0.0], [2.2622, 11.3109, 0.0]], "lower_crystal": {"fills_the_heights_below_A": 0.0, "vectors_A": [[0.7541, 3.7703, 0.0], [-9.0487, 3.7703, 0.0], [-2.6392, 0.5278, 0.3845]], "atoms_A": [["Ir", 2.828, 7.277, -0.192]]}, "atoms_between_A": [["Ir", 9.236, 4.032, 0.17], ["Ir", 9.995, 7.801, 0.177], ["Ir", 8.48, 0.269, 0.2], ["Ir", 5.842, 0.795, 0.551], ["Ir", 6.598, 4.56, 0.56], ["Ir", 7.356, 8.328, 0.593], ["Ir", 3.95, 5.094, 0.924], ["Ir", 3.193, 1.325, 0.941], ["Ir", 4.719, 8.861, 0.988], ["Ir", 2.067, 9.395, 1.299], ["Ir", 1.303, 5.625, 1.356], ["Ir", 0.558, 1.839, 1.357], ["Ir", 7.728, 2.365, 1.691], ["Ir", 9.232, 9.906, 1.738], ["Ir", 8.474, 6.163, 1.739], ["Ir", 5.084, 2.894, 2.069], ["Ir", 5.837, 6.667, 2.119], ["Ir", 6.605, 10.458, 2.12], ["Ir", 3.225, 7.198, 2.498], ["Ir", 3.948, 10.988, 2.509], ["Ir", 2.445, 3.418, 2.512], ["Ir", 9.61, 3.971, 2.859], ["Ir", 10.384, 7.733, 2.885], ["Ir", 8.828, 0.163, 2.913], ["Ir", 6.967, 4.491, 3.202], ["Ir", 6.219, 0.72, 3.268], ["Ir", 7.739, 8.256, 3.337], ["Ir", 4.333, 5.008, 3.609], ["Ir", 5.109, 8.824, 3.67], ["Ir", 3.594, 1.238, 3.688], ["Ir", 2.408, 9.302, 3.997], ["Ir", 0.932, 1.781, 4.047], ["Ir", 1.726, 5.556, 4.05], ["Ir", 8.111, 2.3, 4.356], ["Ir", 8.895, 6.079, 4.4], ["Ir", 9.583, 9.803, 4.492], ["Ir", 5.484, 2.833, 4.703], ["Ir", 6.965, 10.36, 4.77], ["Ir", 6.243, 6.616, 4.827], ["Ir", 4.238, 10.887, 5.125], ["Ir", 2.861, 3.359, 5.139], ["Ir", 3.586, 7.136, 5.2], ["Ir", 10.11, 3.969, 5.548], ["Ir", 9.12, 0.081, 5.581], ["Ir", 10.726, 7.614, 5.601], ["Ir", 7.437, 4.429, 5.756], ["Ir", 4.75, 4.863, 6.181], ["F", 5.668, 0.6, 6.184], ["Ir", 8.109, 8.048, 6.19], ["Ir", 5.428, 8.658, 6.32], ["Ir", 2.766, 9.217, 6.569], ["F", 2.014, 0.849, 6.766], ["Ir", 2.229, 5.46, 6.841], ["Ir", 8.71, 2.29, 6.849], ["F", 3.844, 2.126, 7.016], ["Ir", 10.005, 9.592, 7.362], ["F", 6.185, 10.424, 7.362], ["Ir", 6.401, 6.374, 7.458], ["Ir", 6.456, 3.512, 7.812], ["Ir", 6.833, 0.791, 7.865], ["Ir", 9.883, 6.886, 7.976], ["Ir", 10.242, 4.073, 8.131], ["Ir", 3.886, 7.411, 8.341], ["Ir", 0.798, 1.392, 8.384], ["Ir", 3.513, 10.116, 8.651], ["Ir", 4.229, 4.706, 8.688], ["Ir", 4.615, 2.011, 8.873], ["Ir", 7.688, 8.004, 9.02], ["Ir", 7.257, 10.612, 9.061], ["Ir", 8.062, 5.257, 9.175], ["Ir", 8.385, 2.498, 9.375], ["Ir", 10.996, 11.116, 9.414], ["Ir", 11.406, 8.487, 9.505], ["Ir", 1.963, 5.796, 9.569], ["Ir", 2.36, 3.107, 9.801], ["Ir", 2.747, 0.422, 10.004], ["Ir", 5.373, 9.034, 10.088], ["Ir", 5.789, 6.383, 10.142], ["Ir", 6.123, 3.669, 10.373], ["Ir", 6.474, 0.941, 10.477], ["Ir", 9.151, 9.598, 10.595], ["Ir", 9.531, 6.917, 10.677], ["Ir", 9.896, 4.203, 10.842], ["Ir", 0.495, 1.518, 10.994], ["Ir", 3.48, 7.444, 11.16], ["Ir", 3.083, 10.136, 11.173], ["Ir", 3.862, 4.786, 11.346], ["Ir", 4.23, 2.092, 11.507], ["Ir", 6.874, 10.683, 11.652], ["Ir", 7.259, 7.997, 11.715], ["Ir", 7.625, 5.321, 11.86], ["Ir", 8.008, 2.63, 12.038], ["Ir", 10.647, 11.253, 12.153], ["Ir", 11.029, 8.556, 12.246], ["Ir", 1.594, 5.878, 12.337], ["Ir", 1.984, 3.189, 12.527], ["Ir", 2.356, 0.497, 12.685], ["Ir", 4.997, 9.103, 12.778], ["Ir", 5.367, 6.429, 12.885], ["Ir", 5.747, 3.742, 13.046], ["Ir", 6.124, 1.043, 13.17], ["Ir", 8.772, 9.658, 13.28], ["Ir", 9.151, 6.974, 13.404], ["Ir", 9.521, 4.294, 13.534], ["Ir", 9.897, 1.604, 13.685], ["Ir", 2.732, 10.222, 13.824], ["Ir", 3.115, 7.523, 13.897], ["Ir", 3.492, 4.845, 14.052], ["Ir", 3.876, 2.159, 14.198], ["Ir", 6.508, 10.769, 14.323], ["Ir", 6.887, 8.086, 14.43], ["Ir", 7.261, 5.394, 14.548], ["Ir", 7.634, 2.705, 14.707], ["Ir", 8.018, 0.02, 14.819], ["Ir", 10.662, 8.634, 14.927], ["Ir", 1.233, 5.947, 15.052], ["Ir", 1.613, 3.259, 15.197], ["Ir", 1.986, 0.568, 15.341], ["Ir", 4.626, 9.185, 15.441], ["Ir", 5.003, 6.499, 15.571], ["Ir", 5.374, 3.81, 15.737], ["Ir", 5.754, 1.12, 15.86], ["Ir", 8.394, 9.742, 15.974]], "upper_crystal": {"fills_the_heights_above_A": 16.038, "vectors_A": [[9.8028, 0.0, 0.0], [2.2622, 11.3109, 0.0], [0.377, -2.6895, 0.1282]], "atoms_A": [["Ir", 6.132, -1.569, 15.974]]}}, "notes_on_the_results": {"doubts": ["The host has changed its form, which the added resistance includes. With the guests taken out again, r²SCAN relaxes it to 4.92 eV a repeat above the clean form, where it has 0.606 fΩ m² against the clean form's 0.587."]}, "run_times": ["search for the boundary's low forms, on the learned potentials NEP89, PET-MAD-XS and PET-MAD, 3 runs: 3,940 to 4,038 s each on 32 vCPUs (AMD EPYC).", "anneals by molecular dynamics, and relaxations with a learned potential, and not DFT (251 atoms): 773 s on one shared H100.", "r²SCAN relaxation of a form of the boundary, in our DFT code, 8 runs (245 to 251 atoms): 268 to 1,173 s each on 32 vCPUs (AMD EPYC, AMD EPYC 9755, Intel Xeon).", "r²SCAN relaxation of the clean boundary, in our DFT code (239 atoms): 13 s on one H200.", "relaxations of the guest in the perfect crystal's holes, on the learned potential PET-MAD (145 atoms): 137 s on 32 vCPUs (AMD EPYC).", "r²SCAN relaxation of the guest in the perfect crystal, in our DFT code, 2 runs (145 atoms): 17 to 25 s each on one H100.", "r²SCAN relaxation of the guest in the perfect crystal, in our DFT code (144 atoms): 844 s on 16 vCPUs (Intel Xeon).", "r²SCAN single point of the perfect supercell, in our DFT code, 2 runs (144 atoms): 12 to 70 s each on one H200.", "r²SCAN single point of the guest in the perfect crystal, in our DFT code (144 atoms): 127 s on one H100.", "PBEsol relaxation of the bulk, in our DFT code (1 atoms): 6 s on 16 vCPUs (AMD EPYC).", "PBEsol single point of the guest in the perfect crystal, in our DFT code (144 atoms): 82 s on one H100.", "PBEsol single point of the perfect supercell, in our DFT code (144 atoms): 47 s on one H200.", "RPBE relaxation of the bulk, in our DFT code (1 atoms): 9 s on 16 vCPUs (AMD EPYC).", "RPBE single point of the guest in the perfect crystal, in our DFT code (144 atoms): 75 s on one H100.", "RPBE single point of the perfect supercell, in our DFT code (144 atoms): 40 s on one H200.", "r²SCAN single point of the bicrystal with its guests, in our DFT code (245 atoms): 119 s on one H100.", "r²SCAN single points of the grains' perfect crystals, in our DFT code (1 atoms): 13 s on one H200.", "PBEsol single point of the bicrystal with its guests, in our DFT code (245 atoms): 73 s on one H100.", "PBEsol single points of the grains' perfect crystals, in our DFT code (1 atoms): 9 s on one H200.", "RPBE single point of the bicrystal with its guests, in our DFT code (245 atoms): 66 s on one H100.", "RPBE single points of the grains' perfect crystals, in our DFT code (1 atoms): 13 s on one H200.", "r²SCAN single point of the bicrystal, in our DFT code (239 atoms): 85 s on one H200.", "PBEsol single point of the bicrystal, in our DFT code (239 atoms): 45 s on one H200.", "RPBE single point of the bicrystal, in our DFT code (239 atoms): 49 s on one H200.", "r²SCAN transmission in our DFT code, 2 runs (353 to 357 atoms): 379 to 613 s each on one H100.", "PBEsol transmission in our DFT code (357 atoms): 334 s on one H100.", "LAK transmission in our DFT code (357 atoms): 586 s on one H100.", "transmission in our DFT code, with no result as it ran out of memory: 240 s on one H100.", "PBEsol+SOC transmission in our DFT code, in which at least one calculation stopped for want of memory, 2 runs: 6 to 1,735 s each on 32 vCPUs (Intel Xeon).", "PBEsol+SOC transmission in our DFT code, 2 runs (354 to 357 atoms): 4,634 to 7,992 s each on one H100.", "r²SCAN transmission in our DFT code (354 atoms): 348 s on one H200.", "PBEsol transmission in our DFT code (354 atoms): 281 s on one H200.", "LAK transmission in our DFT code (354 atoms): 348 s on one H200.", "transmission in our DFT code, with no result as it ran out of memory: 138 s on one H200.", "r²SCAN relaxation of the boundary with its guests taken out again, in our DFT code (237 atoms): 24 s on one H100."]}